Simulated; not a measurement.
{"subject": "Diffusion of one S adatom on monolayer h-BN", "series": ["Adatoms on monolayer h-BN, in which the adatom changes", "S adatoms on free-standing monolayers, in which the monolayer changes"], "substrate": "The cell has B₂₅N₂₅ and one adatom, in 12.50 × 12.50 Å at 60°, and is 15.5 Å high. The sheet is free-standing, with no atom held, and its unstrained r²SCAN+rVV10 lattice constant is 2.499 Å. The clean slab was relaxed in each semilocal method, also from one random shake, which found nothing lower by over 0.02 eV.", "method": {"r²SCAN+rVV10": "Plane-wave PAW in the DFT code, with a cutoff of 510 eV (the middle of a smooth one), 2 × 2 k-points centred on Γ, Gaussian smearing of 0.01 eV extrapolated to zero, and a dipole correction. Spin is collinear, with a free moment. Each site and saddle is converged to 0.03 eV/Å on DFT's own forces, and each saddle's DFT curvature along its path is negative or nearly zero, unless a doubt says otherwise. Forces had an SCF tolerance of 1e-6 eV an atom, which is looser than the default. Each energy had the default, and the program's search for lower electronic states.", "rev-vdW-DF2": "Converged in the same way at its own lattice constant (+0.4%), with a cutoff of 510 eV. r²SCAN+rVV10's points didn't give its barriers, so it had a search of its own, from those paths.", "PBEsol": "Converged in the same way at its own lattice constant (+0.2%), with a cutoff of 510 eV. r²SCAN+rVV10's points didn't give its barriers, so it had a search of its own, from those paths.", "HSE06+D3(BJ)": "Single points on r²SCAN+rVV10's structures, at 510 eV, with the search for lower electronic states. D3 has its published weights, under which its coefficients can jump along a path, so the barriers are HSE06's without it. Only each route's highest saddle was repeated.", "search": "The learned potential PET-MAD-S v1.6.0, corrected to this case's 57 r²SCAN+rVV10 points, proposed the structures. From 6 unlike places it found 3 sites and traced 4 paths between sites. Exchange with the surface's atoms isn't covered. Every energy here is DFT's, but which sites a saddle joins, and the stability of each point in other directions, rest on that corrected potential.", "left_out": "The energies have no zero-point or thermal part, and no spin–orbit coupling. The cell is neutral, and the surface has no defects but those named."}, "known_errors": ["Against 87 measured barriers on flat faces, mostly of metals, r²SCAN+rVV10's median error is 26% (0.08 eV), more often too high than too low, which misses our mark of 20%. Between cases that share an adatom or a substrate and differ by over 0.1 eV, it has the right order in 169 of 186 pairs, with a mean error of 47% of the mean difference. The measurements have errors too, and those of different laboratories sometimes differ severalfold. Only 9 of them aren't on metals (Ge(001), Si(001), TiO2(110), graphene), and there the median error is 31% (0.09 eV), or 26% in PBEsol.", "Against 26 measured adsorption energies of metal atoms, nearly all on metals, r²SCAN+rVV10's median error is 26% (0.53 eV; always guessing the measured median gives 15%), and it binds too strongly in 21. That misses our mark of 10%.", "A harder search from other starts, begun on another potential, was made for 10 random cases of this sort. It changed 1 of 8 barriers by over 0.03 eV (+0.03 eV), and 1 more had a value in only one of the searches. Rearranged structures are only met by chance, and it met one over 0.1 eV below the usual search's lowest in none of those cases. In one its lowest site was 0.4 eV (15%) higher.", "In 5 random cases on sheets, a wider cell changed barriers by a mean of 0.01 eV (2% of their mean size) and at most 0.02 eV, and adsorption energies by a mean of 0.03 eV (1% of their mean size) and at most 0.08 eV. In 1 case the larger cell gave no barrier."], "meanings": "An adsorption energy is from the clean slab and the free atom, and is negative where the atom binds. A barrier for hopping is the highest saddle on the lowest route that was found from the adatom's lowest site to a copy of it, less that site's energy. A structure counts as rearranged, and not as a site, if an atom of the slab has left its place, or if the adatom lies over 2 Å below where it would touch the slab from above (by covalent radii).", "doubts": ["Some of these results are doubtful; see the notes after them."], "energies_eV": {"barrier for hopping, in the easiest direction": {"r²SCAN+rVV10": 0.54, "rev-vdW-DF2": 0.693, "HSE06": 0.558}, "adsorption energy": {"r²SCAN+rVV10": -0.761, "rev-vdW-DF2": -0.951, "PBEsol": -1.168, "HSE06+D3(BJ)": -0.789}}, "not_found": ["PBEsol has no barrier for hopping in the easiest direction, as it didn't converge on a saddle at the top of the path."], "agreement_between_methods": ["The barrier for hopping spans 0.153 eV among these 3 methods, or 26% of their mean size.", "The adsorption energy spans 0.407 eV among these 4 methods, or 44% of their mean size.", "They agree on the sign of each energy that more than one of them gives."], "rates_per_second": {"about": "At 25, 100, 250 and 400 °C, for crossing one copy of that saddle from the site that its barrier counts from, by transition-state theory with no tunnelling or recrossing. Every method takes r²SCAN+rVV10's prefactors, which treat the adatom alone, on a held slab, as a quantum harmonic oscillator. The prefactors haven't been checked against measurements, and an error of 0.1 eV in a barrier changes a rate 49-fold at 25 °C and 5.6-fold at 400 °C.", "hopping, in the easiest direction": {"prefactor": "5.1e13, 4.9e13, 4.7e13, 4.6e13 (from vibrations of 3.7, 3.7 and 10.5 THz at the site, and 1.3 and 2.5 THz across the saddle)", "r²SCAN+rVV10": "3.8e4, 2.5e6, 2.9e8, 4.2e9", "rev-vdW-DF2": "9.9e1, 2.1e4, 9.8e6, 3.0e8", "HSE06": "1.9e4, 1.4e6, 2.0e8, 3.0e9", "fastest_over_slowest": "3.9e2, 1.2e2, 30, 14"}}, "routes_in_r²SCAN+rVV10": {"barrier for hopping, in the easiest direction": "Routes of this height span the whole plane. On the corrected potential one of them has 1 move, of 2.5 Å, and advances by (-1.2, -2.2) Å."}, "sites_and_saddles_in_r²SCAN+rVV10": {"lowest site": {"place": "the site above N", "nearest_neighbours_A": "1 N at 1.89", "height_over_the_clean_slab's_outermost_atom_A": 2.13, "most_displaced_atom_of_the_slab": "N, by 0.24 Å", "adatom's_Bader_charge_e": -0.24, "adatom's_Hirshfeld_moment_muB": 0.0, "highest_filled_and_lowest_empty_level_at_the_sampled_k_points_from_the_vacuum_eV": {"r²SCAN+rVV10": [-5.73, -2.29], "HSE06+D3(BJ)": [-6.26, -1.84]}, "atoms_around_the_adatom_A": "S 0.00 0.00 0.00; N -0.01 -0.01 -1.89; B -0.01 1.48 -1.98; B 1.28 -0.75 -1.98; B -1.30 -0.75 -1.98; N 1.25 2.16 -2.10; N 2.50 -0.01 -2.10; N -1.26 2.16 -2.10; N 1.25 -2.18 -2.10; N -2.51 -0.01 -2.10; N -1.26 -2.18 -2.10; B 2.50 1.44 -2.11; B -2.51 1.44 -2.11; B -0.01 -2.90 -2.11"}, "saddle of the hop": {"energy_over_the_lowest_site_eV": 0.54, "place": "0.6 Å from a bond's middle", "nearest_neighbours_A": "1 B at 2.97, 1 N at 3.06, 1 N at 3.20, 1 B at 3.41, 1 B at 3.53", "height_over_the_clean_slab's_outermost_atom_A": 2.87, "most_displaced_atom_of_the_slab": "N, by 0.03 Å", "adatom's_Bader_charge_e": -0.06, "adatom's_Hirshfeld_moment_muB": 1.83, "cell's_moment_muB": 2.0, "highest_filled_and_lowest_empty_level_at_the_sampled_k_points_from_the_vacuum_eV": {"r²SCAN+rVV10": [-6.13, -4.91], "HSE06+D3(BJ)": [-6.74, -4.51]}, "adatom's_rough_share_of_the_motion_along_the_path": 0.94, "atoms_around_the_adatom_A": "S 0.00 0.00 0.00; B -0.70 0.20 -2.88; N 0.56 0.92 -2.87; N -0.69 -1.24 -2.87; B 1.81 0.20 -2.88; B 0.56 -1.97 -2.88; N -1.95 0.92 -2.90; N 1.81 -1.24 -2.90; B 0.56 2.37 -2.86; B -1.95 -1.97 -2.86"}}, "in_the_other_searches": {"rev-vdW-DF2": {"lowest site": {"place": "the site above N", "nearest_neighbours_A": "1 N at 1.90", "size_of_the_adatom's_moment_muB": 0.0}, "saddle of the easiest hop": {"place": "0.5 Å from a bond's middle", "nearest_neighbours_A": "1 B at 2.87, 1 N at 2.96, 1 N at 3.16, 1 B at 3.34", "size_of_the_adatom's_moment_muB": 1.77}}, "PBEsol": {"lowest site": {"place": "the site above N", "nearest_neighbours_A": "1 N at 1.87", "size_of_the_adatom's_moment_muB": 0.0}}}, "clean_surface": {"band_edges_on_a_Γ_centred_3x3_mesh_from_the_vacuum_eV": {"r²SCAN+rVV10": [-6.04, -0.84], "HSE06+D3(BJ)": [-6.57, -0.9]}, "the_same_at_the_k_points_of_the_adatom's_runs,_which_can_miss_the_edges": {"r²SCAN+rVV10": [-6.23, -0.84], "HSE06+D3(BJ)": [-6.77, -0.9]}}, "free_atom": {"moment_muB": {"r²SCAN+rVV10": 2.0, "rev-vdW-DF2": 2.0, "PBEsol": 2.0, "HSE06+D3(BJ)": 2.0}}, "notes_on_the_results": {"doubts": ["The search in rev-vdW-DF2 ended with a site or path that DFT hadn't converged and that might change a barrier.", "In r²SCAN+rVV10, rev-vdW-DF2 and HSE06+D3(BJ) the spin differs between a site and its saddle. The barrier assumes that it changes freely, and a crossing of the two states elsewhere on the path could lie higher."]}, "run_times": ["r²SCAN+rVV10 scan of a sheet's lattice constant in the DFT code (2 atoms): 7 s on 8 vCPUs (AMD EPYC).", "r²SCAN+rVV10 relaxation of a clean slab (50 atoms): 38 s on 16 vCPUs (AMD EPYC).", "search for sites and paths on the learned potential PET-MAD-S v1.6.0 (51 atoms): 54 s on 8 vCPUs (Intel Xeon).", "r²SCAN+rVV10 single points that steer the search in the DFT code, 4 runs (51 atoms): 10 to 24 s each on one H100.", "search for sites and paths on the learned potential PET-MAD-S v1.6.0, corrected to the DFT points so far, 19 runs (51 atoms): 90 to 1,139 s each on 8 vCPUs (AMD EPYC, Intel Xeon).", "r²SCAN+rVV10 points that settle a minimum, and its search for lower states, in the DFT code, 5 runs (51 atoms): 34 to 75 s each on one H100.", "r²SCAN+rVV10 points that settle a saddle, and its search for lower states, in the DFT code, 2 runs (51 atoms): 59 to 79 s each on one H100.", "r²SCAN+rVV10 single point of a clean slab, with the search for lower states, in the DFT code (50 atoms): 35 s on 16 vCPUs (AMD EPYC).", "r²SCAN+rVV10 states of a free atom in the DFT code (1 atoms): 369 s on 8 vCPUs (AMD EPYC).", "r²SCAN+rVV10 single point of a clean slab, for its band edges, in the DFT code (50 atoms): 6 s on one H200.", "r²SCAN+rVV10 single points for the adatom's vibrations in the DFT code, 2 runs (51 atoms): 13 to 21 s each on one H100.", "rev-vdW-DF2 scan of a sheet's lattice constant in the DFT code (2 atoms): 8 s on 8 vCPUs (AMD EPYC).", "rev-vdW-DF2 relaxation of a clean slab, 2 runs (50 atoms): 7 to 60 s each on 16 vCPUs (AMD EPYC).", "rev-vdW-DF2 single point of a clean slab, with the search for lower states, in the DFT code (50 atoms): 23 s on 16 vCPUs (AMD EPYC).", "rev-vdW-DF2 states of a free atom in the DFT code (1 atoms): 233 s on 8 vCPUs (AMD EPYC 9755).", "rev-vdW-DF2 points that settle a minimum, and its search for lower states, in the DFT code, 3 runs (51 atoms): 44 to 65 s each on one H100.", "rev-vdW-DF2 points that settle a saddle, and its search for lower states, in the DFT code, 6 runs (51 atoms): 53 to 93 s each on one H100.", "rev-vdW-DF2 single points that steer the search in the DFT code, 2 runs (51 atoms): 14 to 21 s each on one H100.", "PBEsol scan of a sheet's lattice constant in the DFT code (2 atoms): 7 s on 8 vCPUs (AMD EPYC).", "PBEsol relaxation of a clean slab, 2 runs (50 atoms): 7 to 28 s each on 16 vCPUs (AMD EPYC).", "PBEsol single point of a clean slab, with the search for lower states, in the DFT code (50 atoms): 20 s on 16 vCPUs (AMD EPYC).", "PBEsol states of a free atom in the DFT code (1 atoms): 117 s on 8 vCPUs (AMD EPYC).", "PBEsol points that settle a minimum, and its search for lower states, in the DFT code, 2 runs (51 atoms): 42 to 48 s each on one H100.", "PBEsol points that settle a saddle, and its search for lower states, in the DFT code, 6 runs (51 atoms): 41 to 141 s each on one H100.", "PBEsol single points that steer the search in the DFT code (51 atoms): 18 s on one H100.", "HSE06+D3(BJ) single point of a clean slab, with the search for lower states, in the DFT code (50 atoms): 27 s on one H200.", "HSE06+D3(BJ) states of a free atom in the DFT code (1 atoms): 164 s on 8 vCPUs (AMD EPYC).", "HSE06+D3(BJ) single point of a clean slab, for its band edges, in the DFT code (50 atoms): 14 s on one H200.", "HSE06+D3(BJ) single points, with the search for lower states, in the DFT code (51 atoms): 55 s on one H100."]}